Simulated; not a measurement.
{"material": "amorphous SiO₂/largely crystalline HfO₂ with an oxide layer of 50% Be and 50% Ce", "family": "dipole layers between amorphous silica and largely crystalline hafnia", "design": {"dopant": "Be", "codopant": "Ce", "share": 50}, "added_cations_1e14_per_cm2": {"Be": 3.63, "Ce": 3.63}, "method": "Learned potentials made this structure. NEP89 quenched the two films, and PET-MAD relaxed them, and then, with every mass set to 25 u, melted the middle of the stack at 5000 K, held it at 3200 K for 4.5 ps, cooled it to 1400 K in 9 ps and then to 100 K, and relaxed it. r²SCAN at 500 eV (PAW, Γ point, dipole correction) then relaxed it for up to 12 steps, towards 0.12 eV/Å. Atoms tagged 0 stayed where the potentials put them, and those tagged 2 moved as one body. The undoped stacks' and crystalline oxides' values were calculated beforehand in the DFT code, with the same PAW files. A threshold shift is the vacuum step of a blank, which is the same stack with a layer of HfO₂, less this stack's.", "check_against_measurements": "This method missed its check: for six elements, differences between mean shifts were 0.32 V off, where 0.25 was allowed and predicting no change gives 0.44. That supports a large change's direction, and not its size. The other quantities are unchecked. No measured shift was compared for Be. No measured shift was compared for Ce.", "limits": "There is no silicon channel, gate metal or fixed charge, and the layer was put at the interface by hand. The potentials have no explicit long-range electrostatics. PET-MAD's energies favour large dipoles more than r²SCAN's do, so it probably exaggerates differences between layers. The slab's free faces can set its gap. The melt's height is fixed by an assumed volume for each oxide, which the added thickness mostly repeats.", "note": "This is one small glass. Its step scatters from glass to glass by 0.6 to 1.2 V, depending on the layer, so only the mean of many is a prediction. A state's shares are as the DFT code divides it among the atoms, and another division would give other shares.", "zero_of_the_shifts": "The blank only adds HfO₂ to HfO₂, which should shift nothing, yet its vacuum step lies 0.26 ± 0.05 V from that of the stack with no layer, for an unknown cause. So the zero of these shifts is unsure by about that much, and those from the blank were mostly more negative than the measured ones.", "threshold_shift_of_all_cells_V": {"mean": -0.338, "standard_error": 0.061, "cells": 125, "mean_from_the_stack_with_no_layer": -0.088}, "r2SCAN": {"vacuum_step_hafnia_less_silica_eV": -1.481, "slab_gap_eV": 1.628, "highest_filled_state_shares": {"Si": 0.01, "O": 0.91, "Hf": 0.02, "Ce": 0.04, "Be": 0.02}, "lowest_empty_state_shares": {"Si": 0.0, "O": 0.04, "Hf": 0.0, "Ce": 0.96, "Be": 0.0}, "threshold_shift_V": -0.824, "largest_force_left_eV_per_angstrom": 0.065, "dopants": {"Be": {"effective_coordination_number": 3.66, "oxygen_bond_angstrom": 1.624, "share_of_its_oxygens_on_Si": 0.73, "share_of_its_oxygens_on_Hf": 0.18}, "Ce": {"effective_coordination_number": 4.46, "oxygen_bond_angstrom": 2.198, "share_of_its_oxygens_on_Si": 0.37, "share_of_its_oxygens_on_Hf": 0.53}}, "Si_O_Si_bridges": 43, "oxygens_on_one_Si": 10, "O_O_bonds": 0}, "structure_from_the_learned_potentials": {"cell_angstrom": [10.5, 10.5, 29.0], "elements": "Si O Si Si Si O O Si O O Si O O O O O Si O Si O O O O Si O Si Si O O O O Si O O O Si Si Si O O O Si Si Si Si O Si O O O O O O Si O O Si O O O O O O O O O Si O O Si O O Hf Hf O O O O Hf O Hf O O O O O O O Hf O O O O Hf Hf O O O Hf Hf O O Hf Hf O O O Hf O O O O O O O Hf Hf O Hf O O O O O O O O Hf O Hf O Hf Hf O O Hf O Hf O Hf O Hf Hf O O O O Ce O Be Be O Be O O Ce O Ce Be O O O Ce O", "tags": "00010100000110000111010101100011010000111011011010101100001101001110101121222121112211121121222212212221221122112221221111221112121121122122111111111111111111111111", "positions_angstrom": [[4.517, 4.554, 6.431], [3.075, 4.313, 7.124], [4.161, 9.939, 6.448], [6.747, 8.654, 12.039], [8.043, 7.101, 6.514], [4.151, 0.752, 10.504], [4.951, 3.144, 5.775], [3.866, 0.668, 8.929], [1.1, 3.578, 8.791], [8.564, 9.489, 8.88], [5.426, 1.963, 6.792], [10.005, 10.208, 11.261], [9.6, 5.22, 12.864], [9.339, 2.092, 8.519], [1.422, 2.11, 6.684], [8.844, 5.83, 5.917], [1.598, 0.598, 7.264], [6.559, 10.281, 11.96], [3.426, 1.363, 11.833], [8.049, 8.332, 11.087], [9.036, 8.365, 6.576], [3.8, 5.648, 11.723], [6.899, 2.22, 7.357], [9.612, 6.419, 14.067], [2.257, 0.732, 8.743], [4.378, 6.859, 10.799], [9.299, 9.06, 10.309], [7.51, 6.721, 8.011], [4.508, 1.939, 8.145], [8.569, 0.456, 6.622], [5.593, 6.266, 14.91], [1.419, 7.644, 10.752], [5.689, 4.797, 7.538], [2.84, 6.734, 15.387], [2.621, 10.382, 6.229], [6.006, 6.187, 8.31], [9.541, 4.578, 6.633], [8.461, 1.982, 7.138], [2.974, 7.487, 10.177], [5.453, 6.122, 9.813], [0.121, 8.15, 9.868], [9.264, 9.726, 7.412], [3.19, 4.392, 12.506], [4.145, 5.775, 15.238], [1.624, 3.633, 7.238], [1.893, 0.882, 11.905], [0.833, 10.17, 12.266], [5.227, 0.574, 5.977], [6.985, 8.296, 13.586], [0.638, 4.596, 6.374], [1.541, 4.254, 12.657], [5.017, 7.252, 7.589], [1.592, 8.747, 11.925], [6.037, 0.83, 13.072], [9.304, 4.631, 8.266], [4.519, 5.859, 5.44], [5.155, 7.275, 5.963], [0.322, 10.137, 7.457], [8.162, 6.093, 14.721], [4.349, 0.835, 13.087], [6.736, 7.377, 5.579], [0.416, 6.025, 14.993], [4.384, 8.617, 5.542], [4.37, 9.854, 8.088], [9.844, 7.876, 13.511], [10.015, 3.8, 10.748], [0.263, 4.838, 11.786], [8.979, 3.137, 6.116], [6.296, 0.251, 14.585], [10.008, 3.449, 9.151], [1.907, 7.977, 17.996], [0.923, 6.139, 11.116], [3.598, 2.704, 22.04], [1.774, 6.422, 19.347], [8.841, 1.293, 21.554], [3.6, 1.331, 23.514], [1.851, 3.822, 21.738], [1.956, 2.785, 18.167], [0.099, 2.707, 22.035], [3.38, 9.74, 16.145], [5.357, 0.974, 19.402], [3.682, 4.628, 14.043], [5.347, 1.293, 21.554], [3.596, 6.591, 23.485], [0.95, 0.366, 17.436], [0.105, 7.712, 19.82], [5.472, 10.204, 17.696], [1.853, 9.078, 21.726], [5.208, 6.435, 19.478], [3.778, 2.426, 19.947], [7.099, 4.152, 23.558], [0.134, 5.19, 19.801], [3.595, 4.149, 23.56], [0.102, 7.961, 22.006], [5.347, 5.3, 23.124], [8.847, 3.818, 21.743], [5.778, 4.716, 18.657], [3.604, 9.387, 23.544], [8.851, 0.037, 23.132], [0.073, 8.987, 17.893], [5.346, 3.819, 21.748], [0.101, 4.152, 23.553], [7.101, 7.958, 22.01], [3.779, 3.72, 18.322], [0.098, 6.591, 23.478], [5.344, 6.546, 21.532], [3.61, 7.742, 19.884], [8.988, 6.422, 19.448], [5.356, 9.076, 21.729], [1.851, 6.551, 21.528], [0.037, 2.401, 19.892], [7.082, 10.256, 19.616], [7.096, 1.333, 23.515], [0.103, 9.389, 23.544], [0.1, 1.332, 23.505], [8.801, 0.872, 19.426], [3.603, 7.959, 22.008], [7.096, 6.592, 23.486], [7.133, 3.408, 17.912], [0.528, 10.288, 13.835], [0.06, 10.323, 19.666], [7.017, 8.417, 15.971], [8.843, 6.548, 21.529], [7.105, 9.388, 23.549], [8.593, 4.792, 18.3], [8.922, 7.656, 17.901], [3.935, 4.732, 16.52], [1.85, 5.3, 23.117], [8.784, 10.156, 17.675], [7.096, 2.705, 22.041], [7.042, 2.351, 19.782], [7.142, 8.813, 17.889], [8.848, 5.299, 23.119], [6.505, 2.355, 12.895], [7.095, 7.382, 19.778], [5.354, 0.037, 23.133], [1.854, 1.295, 21.552], [10.487, 3.752, 18.332], [8.851, 9.076, 21.727], [1.854, 0.037, 23.13], [5.281, 7.617, 17.877], [1.671, 1.081, 19.303], [3.729, 8.923, 17.931], [6.924, 3.353, 15.947], [3.587, 2.982, 11.835], [8.827, 9.997, 14.931], [3.421, 10.466, 19.228], [7.658, 3.779, 14.084], [1.392, 5.217, 17.656], [1.337, 7.259, 15.502], [7.319, 9.436, 14.786], [9.118, 2.414, 14.253], [6.881, 7.19, 14.863], [5.203, 2.272, 17.768], [2.784, 2.244, 15.44], [9.91, 1.051, 15.734], [0.04, 3.302, 16.289], [4.362, 0.934, 15.752], [10.154, 9.045, 14.497], [0.43, 8.502, 15.886], [3.454, 5.248, 19.558], [8.874, 2.228, 17.884], [1.742, 4.187, 15.581], [5.331, 7.948, 11.548]]}, "structure_after_r2SCAN": {"cell_angstrom": [10.5, 10.5, 29.0], "elements": "Si O Si Si Si O O Si O O Si O O O O O Si O Si O O O O Si O Si Si O O O O Si O O O Si Si Si O O O Si Si Si Si O Si O O O O O O Si O O Si O O O O O O O O O Si O O Si O O Hf Hf O O O O Hf O Hf O O O O O O O Hf O O O O Hf Hf O O O Hf Hf O O Hf Hf O O O Hf O O O O O O O Hf Hf O Hf O O O O O O O O Hf O Hf O Hf Hf O O Hf O Hf O Hf O Hf Hf O O O O Ce O Be Be O Be O O Ce O Ce Be O O O Ce O", "tags": "00010100000110000111010101100011010000111011011010101100001101001110101121222121112211121121222212212221221122112221221111221112121121122122111111111111111111111111", "positions_angstrom": [[4.517, 4.554, 6.431], [3.075, 4.313, 7.124], [4.161, 9.939, 6.448], [6.62, 8.43, 11.96], [8.043, 7.101, 6.514], [4.116, 0.63, 10.506], [4.951, 3.144, 5.775], [3.866, 0.668, 8.929], [1.1, 3.578, 8.791], [8.564, 9.489, 8.88], [5.426, 1.963, 6.792], [9.905, 10.002, 11.28], [9.482, 4.933, 12.861], [9.339, 2.092, 8.519], [1.422, 2.11, 6.684], [8.844, 5.83, 5.917], [1.598, 0.598, 7.264], [6.452, 10.057, 11.926], [3.321, 1.157, 11.82], [7.92, 8.152, 10.984], [9.036, 8.365, 6.576], [3.73, 5.435, 11.683], [6.899, 2.22, 7.357], [9.459, 6.133, 14.046], [2.257, 0.732, 8.743], [4.26, 6.674, 10.753], [9.206, 8.9, 10.28], [7.51, 6.721, 8.011], [4.508, 1.939, 8.145], [8.569, 0.456, 6.622], [5.422, 5.935, 14.875], [1.307, 7.455, 10.707], [5.689, 4.797, 7.538], [2.674, 6.372, 15.386], [2.621, 10.382, 6.229], [6.006, 6.187, 8.31], [9.541, 4.578, 6.633], [8.461, 1.982, 7.138], [2.846, 7.249, 10.115], [5.402, 6.016, 9.787], [0.013, 7.973, 9.827], [9.264, 9.726, 7.412], [3.098, 4.186, 12.464], [3.99, 5.421, 15.236], [1.624, 3.633, 7.238], [1.79, 0.673, 11.907], [0.74, 9.945, 12.253], [5.227, 0.574, 5.977], [6.839, 7.976, 13.483], [0.638, 4.596, 6.374], [1.451, 4.07, 12.632], [5.017, 7.252, 7.589], [1.518, 8.547, 11.88], [5.898, 0.564, 13.052], [9.304, 4.631, 8.266], [4.519, 5.859, 5.44], [5.155, 7.275, 5.963], [0.322, 10.137, 7.457], [8.001, 5.808, 14.671], [4.21, 0.574, 13.074], [6.736, 7.377, 5.579], [0.234, 5.696, 14.99], [4.384, 8.617, 5.542], [4.37, 9.854, 8.088], [9.743, 7.548, 13.414], [9.953, 3.65, 10.746], [0.173, 4.667, 11.797], [8.979, 3.137, 6.116], [6.153, -0.07, 14.537], [10.008, 3.449, 9.151], [1.649, 7.436, 17.858], [0.792, 5.973, 11.123], [3.353, 2.084, 21.916], [1.546, 5.88, 19.228], [8.596, 0.673, 21.43], [3.355, 0.712, 23.39], [1.606, 3.202, 21.614], [1.716, 2.281, 18.106], [-0.146, 2.087, 21.911], [3.139, 9.242, 16.042], [5.124, 0.41, 19.28], [3.558, 4.324, 14.007], [5.102, 0.673, 21.43], [3.351, 5.971, 23.361], [0.705, -0.101, 17.355], [-0.134, 7.15, 19.702], [5.22, 9.651, 17.602], [1.608, 8.458, 21.602], [4.972, 5.869, 19.348], [3.561, 1.848, 19.812], [6.854, 3.532, 23.434], [-0.09, 4.638, 19.671], [3.35, 3.529, 23.436], [-0.143, 7.342, 21.882], [5.102, 4.68, 23.0], [8.602, 3.199, 21.619], [5.558, 4.134, 18.598], [3.36, 8.768, 23.42], [8.607, -0.583, 23.008], [-0.178, 8.477, 17.809], [5.102, 3.2, 21.624], [-0.144, 3.532, 23.429], [6.856, 7.338, 21.886], [3.563, 3.163, 18.197], [-0.147, 5.972, 23.354], [5.099, 5.927, 21.408], [3.364, 7.171, 19.743], [8.75, 5.876, 19.32], [5.111, 8.456, 21.605], [1.606, 5.931, 21.404], [-0.224, 1.835, 19.772], [6.853, 9.688, 19.502], [6.851, 0.714, 23.391], [-0.142, 8.769, 23.42], [-0.144, 0.713, 23.381], [8.574, 0.331, 19.307], [3.358, 7.339, 21.884], [6.851, 5.972, 23.362], [6.918, 2.876, 17.809], [0.412, 9.993, 13.82], [-0.169, 9.762, 19.561], [6.808, 8.064, 15.868], [8.598, 5.928, 21.405], [6.86, 8.768, 23.425], [8.366, 4.256, 18.184], [8.692, 7.131, 17.783], [3.759, 4.344, 16.478], [1.605, 4.68, 22.993], [8.551, 9.645, 17.569], [6.851, 2.085, 21.917], [6.82, 1.766, 19.655], [6.908, 8.291, 17.806], [8.603, 4.679, 22.995], [6.336, 2.09, 12.866], [6.859, 6.812, 19.663], [5.109, -0.583, 23.009], [1.61, 0.675, 21.428], [10.268, 3.21, 18.226], [8.606, 8.457, 21.603], [1.609, -0.582, 23.006], [5.06, 7.061, 17.747], [1.445, 0.545, 19.194], [3.493, 8.361, 17.795], [6.784, 2.936, 15.851], [3.475, 2.772, 11.804], [8.661, 9.592, 14.805], [3.172, 9.911, 19.076], [7.562, 3.468, 14.012], [1.173, 4.714, 17.527], [1.174, 6.905, 15.511], [7.152, 9.082, 14.701], [8.97, 2.054, 14.124], [6.697, 6.854, 14.777], [5.0, 1.726, 17.63], [2.688, 1.908, 15.463], [9.704, 0.644, 15.674], [-0.128, 2.83, 16.169], [4.141, 0.44, 15.682], [10.019, 8.709, 14.41], [0.23, 8.145, 15.795], [3.216, 4.685, 19.42], [8.672, 1.71, 17.754], [1.55, 3.838, 15.492], [5.165, 7.801, 11.492]]}, "run_times": ["melt and quench of 2 cells with the learned potential PET-MAD, 64 runs (164 atoms): 2,115 to 5,025 s each on 4 vCPUs (AMD EPYC, Intel Xeon).", "r²SCAN relaxation, 128 runs (164 atoms): 393 to 2,494 s each on 16 vCPUs (AMD EPYC, Intel Xeon).", "HSE06 single point, 4 runs (164 atoms): 397 to 763 s each on 16 vCPUs (AMD EPYC)."]}